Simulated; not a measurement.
{"formula": "La2MgIn2", "space_group": "C2/m", "property": "electric field gradients and quadrupole couplings", "method": {"name": "r²SCAN", "program": "dft", "known_error": "In our tests on 74 crystals, none a known magnet or with a U, 83 quadrupole couplings lay typically 10% from the measured ones, but small ones can be far off, and in four salts with nearly degenerate d orbitals Fe's Mössbauer splittings were mostly 1.6 to 3 times too large."}, "notes": ["The gradients are for atoms at rest. Vzz is the tensor's principal value of largest size. A coupling is the size of eQVzz/h, for the isotope's tabulated quadrupole moment Q (Stone, IAEA, INDC(NDS)-0833, 2021). A site's number counts its element's sites in the structure's order.", "Spin–orbit coupling is left out, which can move the gradients at and beside In. In our tests it moved some heavy elements' by next to nothing, and Bi's in Bi₂Se₃ by over half.", "The gradients are those of the magnetic state, whose order, uneven filling of the orbitals or slight distortion can give a site a gradient or an asymmetry that the structure's symmetry forbids. Where it makes a site's atoms differ, the largest is given. An NQR line leaves out the hyperfine field of that order, which would split it."], "caution": "Some of these results are doubtful; see the notes after them.", "values": {"sites": {"La1": {"Vzz_1e21_V_per_m2": 9.65, "asymmetry": 0.41, "isotope": "139La", "quadrupole_coupling_size_MHz": 48.1, "highest_NQR_line_MHz": 10.1}, "La2": {"Vzz_1e21_V_per_m2": -4.6, "asymmetry": 0.03, "isotope": "139La", "quadrupole_coupling_size_MHz": 22.9, "highest_NQR_line_MHz": 4.91}, "Mg": {"Vzz_1e21_V_per_m2": -0.91, "asymmetry": 0.97, "isotope": "25Mg", "quadrupole_coupling_size_MHz": 4.39, "highest_NQR_line_MHz": 1.17}, "In1": {"Vzz_1e21_V_per_m2": 6.95, "asymmetry": 0.6, "Vzz_axis": "at 67° to its shortest bond (to Mg)", "isotope": "115In", "quadrupole_coupling_size_MHz": 130, "highest_NQR_line_MHz": 21.0}, "In2": {"Vzz_1e21_V_per_m2": 7.81, "asymmetry": 0.82, "Vzz_axis": "along c (towards a neighbouring In)", "isotope": "115In", "quadrupole_coupling_size_MHz": 146, "highest_NQR_line_MHz": 22.9}}}, "structure": {"cell": {"a": 11.914, "b": 4.954, "c": 11.614, "beta": 117.65}, "sites": [["La", "4i", 0.013, 0, 0.3301], ["La", "4i", 0.178, 0, 0.0888], ["Mg", "4i", 0.2751, 0, 0.6439], ["In", "4i", 0.3625, 0, 0.4283], ["In", "4i", 0.483, 0, 0.1207]], "relaxed_in": "r²SCAN", "starting_structure": "a calculated one from the Alexandria database"}, "ground_state": {"method": "r²SCAN", "program": "dft", "energy_above_hull_meV_per_atom": 35, "magnetic_order": "ferromagnetic", "kind_of_order_is_decided_in_this_method": false}, "notes_on_the_results": {"notes": ["By Löwdin's projections, In1's p orbital along the axis of Vzz holds 0.86 electrons, and the two across it 0.98 each on average; In2's p orbital along the axis of Vzz holds 0.75 electrons, and the two across it 0.94 each on average. These counts move charge from anions to cations, so they compare only between sites with like neighbours, and to about 0.03 electron. In our tests an imbalance of under 0.2 electron followed the gradient poorly.", "At La1, La2 and Mg, a coarser mesh of k-points may change the gradient by up to a quarter, or by 0.04 × 10²¹ V/m² where it is small.", "Where the asymmetry is near 1, Vzz's sign and axis say little.", "The remaining notes are on the crystal's structure and ground state.", "The crystal's relaxation moved far from the starting structure.", "The magnetic order is undecided, since a rougher run with opposed spins, which are slight within the atomic spheres, ended near or below parallel spins and wasn't followed up. DFT often gives a metal weak moments that the real one lacks, so this one's may not be real."]}, "run_times": {"this_property": ["r²SCAN single point with electric field gradients, 2 runs (10 atoms, spin-polarised): 90 s (756 k-points) and 3.4 min (1,512 k-points) on 16 vCPUs (AMD EPYC).", "r²SCAN single point (10 atoms, 300 k-points, spin-polarised): 60 s on 16 vCPUs (AMD EPYC).", "Together these used 94 vCPU-minutes."]}}